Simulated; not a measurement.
{"material": "ZnO with In on 12.5% of the cation sites and compensating vacancies on 6.25% of the cation sites, stress-free", "series": ["ZnO with 6 X on cation sites and 3 cation vacancies, in a cell of 48 formula units, stress-free: the element X changes", "ZnO with 2n In on cation sites and n cation vacancies, in a cell of 48 formula units, stress-free: the number n changes"], "method": "Plane-wave PAW DFT in our DFT code, with static nuclei, in a neutral periodic cell of 48 formula units, Zn39In6O48. Structures were searched with the learned potential PET-MAD, which also proposed the steps, and relaxed on r²SCAN+rVV10's forces at the k-point (¼, ¼, ¼). Values in r²SCAN, PBEsol and LDA are each relaxed again in that functional, on its own lattice, and HSE06's are single points on the r²SCAN+rVV10 structures. Energies, gaps and charges are taken on four k-points that include Γ, after a search for lower electronic states, which also tries spin in the main method, and in the others if the gap is narrow. A gap is between the last filled and the first empty level there, a defect's included. The smooth cutoff is centred at 570 eV, or 510 eV in HSE06. The cell's size and c/a are free, and it keeps its hexagonal shape. The cations are in one fixed quasi-random arrangement. Coordinations are Hoppe's effective ones, with their weighted bond lengths. The dopants' and vacancies' sites aren't searched again in the reversed state, so it can differ in energy. Uniform reversal is a climbing elastic band on which the columns of atoms along c are held in step. The atoms are otherwise free. A barrier is its top over the starting state. That top wasn't tested for a second unstable direction, so a lower way may lie beside it. The polarisation is half the charge that a reversal moves along c, by Berry phases. Those phases, and the images' and the reversed state's energies, are at (¼, ¼, ¼). The steepest slope is the field along c at which the band's own path would run downhill throughout. Nothing is relaxed in a field, so it only estimates the intrinsic coercive field. Real films switch by nuclei and moving walls, at lower fields. The free path holds no atoms, and its barrier depends on the cell's size. It was searched with PET-MAD, on which its way between the saddles rests. The other methods have only the saddle that is highest in the main one.", "known_errors": ["The checks against measurements give mean differences, for r²SCAN+rVV10 unless another method is named. Our marks were set beforehand. A value's is in brackets, and changes between compositions or stresses have to be within 50% of their size, with 80% going the right way.", "The polarisation, against the remanent one of AlScN, AlBN, AlYN, AlGdN, GaScN and ZnMgO films: 7% off on 15 values (mark 10%); the changes are 37% off; 6 of 6 go the right way. This met our marks.", "The steepest slope of a uniform reversal's energy against its polarisation, in stress-free cells, against alloy films' coercive fields: 4.0 times as large on 9 values (mark 50%). This missed our marks. In clamped AlScN it's 6 times. Films switch by nuclei and moving walls.", "That slope's relative changes, against those of coercive fields: the changes are 39% off; 12 of 14 go the right way. This met our marks.", "Barriers have no measured values. Other dopants weren't checked, nor the effects of vacancies.", "VASP's r²SCAN+rVV10 differs by 1% on 6 barriers (of 228 meV per formula unit on average).", "In undoped crystals, on 24 barriers (of 409 meV per formula unit on average), the differences from the RPA are 3% for r²SCAN+rVV10, 4% for r²SCAN, 8% for PBEsol, 4% for LDA and 2% for HSE06.", "The free path is searched twice, the second time harder, and the lower sound one is kept. ", "Our DFT code warns that the Berry phases' mesh is coarse, but 2×2×4 k-points changed 7 polarisations by 0.2% at most.", "Another quasi-random arrangement of the dopants changed 12 uniform barriers by 4% on average, and 19 meV per formula unit at most."], "starting_state": {"r²SCAN+rVV10": {"a_A": 3.285, "c_A": 5.128, "c_over_a": 1.561, "mean_u": 0.4033, "least_and_most_buckling_of_a_column_A": [-0.03, 0.6], "volume_per_cation_site_A3": 23.96, "by_element": {"Zn": {"coordination": 4.0, "bond_A": 1.969, "bader_charge_e": 1.29}, "In": {"coordination": 4.2, "bond_A": 2.075, "bader_charge_e": 1.86}, "O": {"coordination": 3.7, "bond_A": 1.98, "bader_charge_e": -1.28}}}, "gap_eV": {"r²SCAN+rVV10": 0.97, "HSE06": 2.22}}, "uniform_reversal": {"by the layered hexagonal structure": {"motion": "Each buckled layer flattens, and buckles the other way.", "barrier_meV_per_formula_unit": {"r²SCAN+rVV10": 53.5, "r²SCAN": 62.0, "PBEsol": 64.6, "LDA": 65.3, "HSE06": 70.3}, "polarisation_uC_per_cm2": {"r²SCAN+rVV10": 65.8, "r²SCAN": 66.4, "PBEsol": 68.0, "LDA": 69.4}, "steepest_slope_as_a_field_there_and_back_MV_per_cm": {"r²SCAN+rVV10": [10.1, 6.9], "r²SCAN": [11.6, 7.7], "PBEsol": [11.9, 8.1], "LDA": [12.1, 8.4]}, "reversed_state's_energy_meV_per_formula_unit": {"r²SCAN+rVV10": 6.8, "r²SCAN": 7.8, "PBEsol": 7.4, "LDA": 7.3}, "r²SCAN+rVV10": {"anions'_mean_travel_against_the_cations_A": 0.988, "effective_charge_of_an_anion_over_that_travel_e": -1.99, "images": {"charge_switched_uC_per_cm2": [0.0, 4.2, 9.5, 16.7, 26.8, 41.3, 61.6, 83.5, 100.3, 111.8, 120.2, 126.6, 131.7], "energy_meV_per_formula_unit": [0.0, 2.5, 9.6, 20.5, 34.1, 47.4, 53.8, 47.1, 33.9, 22.4, 14.0, 8.7, 6.8], "largest_force_left_eV_per_A": 0.03}}, "top": {"r²SCAN+rVV10": {"a_A": 3.439, "c_A": 4.522, "c_over_a": 1.315, "mean_u": 0.492, "least_and_most_buckling_of_a_column_A": [-0.04, 0.08], "volume_per_cation_site_A3": 23.16, "by_element": {"Zn": {"coordination": 4.2, "bond_A": 2.012, "bader_charge_e": 1.31}, "In": {"coordination": 4.6, "bond_A": 2.089, "bader_charge_e": 1.89}, "O": {"coordination": 4.0, "bond_A": 2.022, "bader_charge_e": -1.3}}}, "gap_eV": {"r²SCAN+rVV10": 1.27, "HSE06": 2.54}}}}, "lowest_free_path_found": {"search": "PET-MAD relaxed 10 paths, towards 1 reversed state. The one that was kept, by its r²SCAN+rVV10 top, began as the route by the layered hexagonal structure, taken by single columns. It has 12 high summits in PET-MAD, of which r²SCAN+rVV10 refined 1.", "barrier_meV_per_formula_unit": {"r²SCAN+rVV10": 43.2, "r²SCAN": 43.6, "PBEsol": 42.1, "HSE06": 48.0}, "r²SCAN+rVV10": {"barrier_eV_per_cell": 2.07, "barrier_over_the_lowest_uniform_one": 0.81, "columns_at_the_top": {"under a fifth of the way": 9, "on their way": 7, "over four fifths of the way": 8}}, "top": {"r²SCAN+rVV10": {"a_A": 3.351, "c_A": 4.884, "c_over_a": 1.458, "mean_u": 0.5018, "least_and_most_buckling_of_a_column_A": [-0.46, 0.45], "volume_per_cation_site_A3": 23.75, "by_element": {"Zn": {"coordination": 3.9, "bond_A": 1.974, "bader_charge_e": 1.3}, "In": {"coordination": 4.5, "bond_A": 2.095, "bader_charge_e": 1.88}, "O": {"coordination": 3.7, "bond_A": 1.988, "bader_charge_e": -1.29}}}, "gap_eV": {"r²SCAN+rVV10": 1.14, "HSE06": 2.42}}}, "changes": {"from": "ZnO, stress-free", "the barrier to uniform reversal by the layered hexagonal structure, in meV per formula unit": {"r²SCAN+rVV10": -54.1, "r²SCAN": -56.8, "PBEsol": -57.1, "LDA": -59.1, "HSE06": -60.9, "methods_agree_on_the_sign": "yes"}, "the barrier on the lowest free path found, in meV per formula unit": {"r²SCAN+rVV10": -23.7, "r²SCAN": -18.3, "PBEsol": -17.7, "HSE06": -7.7, "methods_agree_on_the_sign": "yes among these, but there is no value in LDA"}, "the polarisation that reverses by the layered hexagonal structure, in μC/cm²": {"r²SCAN+rVV10": -19.6, "r²SCAN": -18.5, "PBEsol": -17.6, "LDA": -18.9, "methods_agree_on_the_sign": "yes"}}, "r²SCAN+rVV10_structure_at_the_top_by_the_layered_hexagonal_structure": {"cell_A": [[10.317, 0.0, 0.0], [0.0, 11.913, 0.0], [0.0, 0.0, 9.044]], "fractional_positions": {"Zn": "0.9999 0.9991 0.9757; 0.1639 0.2517 0.9724; 0.9995 0.1633 0.2253; 0.1520 0.4121 0.2155; 0.9985 0.9990 0.4786; 0.1624 0.2546 0.4780; 0.0015 0.1659 0.7285; 0.1668 0.4161 0.7297; 0.9974 0.4983 0.9694; 0.1719 0.7429 0.0056; 0.9990 0.6633 0.2238; 0.1615 0.9179 0.2180; 0.0034 0.5007 0.4846; 0.1663 0.7466 0.4475; 0.9998 0.6665 0.7300; 0.1619 0.9152 0.7367; 0.3310 0.0031 0.9782; 0.5033 0.2557 0.0011; 0.3275 0.1728 0.2166; 0.5075 0.2520 0.4438; 0.3346 0.1713 0.7348; 0.3404 0.4994 0.0055; 0.4934 0.7514 0.9970; 0.5012 0.9243 0.2188; 0.4966 0.7588 0.4615; 0.5038 0.9194 0.7363; 0.6696 0.9992 0.9757; 0.8337 0.2475 0.9687; 0.6700 0.1573 0.2229; 0.6736 0.9989 0.4780; 0.8359 0.2407 0.4880; 0.6671 0.1627 0.7290; 0.8332 0.4175 0.7201; 0.6623 0.4997 0.9784; 0.8336 0.7482 0.9712; 0.8369 0.9137 0.2248; 0.8389 0.7509 0.4844; 0.6677 0.6682 0.7197; 0.8354 0.9155 0.7297", "In": "0.3296 0.0057 0.4761; 0.5101 0.4129 0.7123; 0.3476 0.5025 0.4285; 0.3313 0.6703 0.7270; 0.8172 0.4129 0.2463; 0.6622 0.6630 0.2406", "O": "0.9981 0.0006 0.2207; 0.1600 0.2481 0.2203; 0.0041 0.1626 0.4760; 0.1671 0.4177 0.4733; 0.9997 0.0003 0.7261; 0.1669 0.2491 0.7227; 0.0008 0.1648 0.9703; 0.1660 0.4167 0.9647; 0.9923 0.5001 0.2202; 0.1510 0.7574 0.2251; 0.0004 0.6646 0.4745; 0.1606 0.9136 0.4739; 0.0004 0.5002 0.7250; 0.1573 0.7547 0.7200; 0.0013 0.6651 0.9718; 0.1694 0.9154 0.9738; 0.3289 0.0021 0.2296; 0.5020 0.2285 0.2209; 0.3313 0.1780 0.4712; 0.5050 0.4091 0.4848; 0.3313 0.0006 0.7185; 0.5028 0.2378 0.7200; 0.3314 0.1677 0.9737; 0.4946 0.4137 0.9486; 0.3061 0.4976 0.2133; 0.4992 0.7628 0.2258; 0.3348 0.6742 0.4868; 0.5048 0.9235 0.4750; 0.3299 0.4974 0.7082; 0.5068 0.7567 0.7226; 0.3342 0.6651 0.9577; 0.4963 0.9211 0.9730; 0.6717 0.9940 0.2207; 0.8330 0.2401 0.2214; 0.6700 0.1627 0.4731; 0.8520 0.4032 0.4747; 0.6703 0.9976 0.7259; 0.8334 0.2487 0.7260; 0.6672 0.1652 0.9718; 0.8349 0.4116 0.9751; 0.6546 0.4972 0.1948; 0.8379 0.7501 0.2207; 0.6662 0.6856 0.4724; 0.8368 0.9163 0.4742; 0.6781 0.5071 0.7444; 0.8348 0.7504 0.7268; 0.6626 0.6736 0.9766; 0.8351 0.9154 0.9728"}}, "notes_on_the_results": {"doubts": ["In LDA no saddle was found near the free path's top, so it has no value there."]}, "run_times": ["one route's r²SCAN+rVV10 relaxations and elastic bands in our DFT code, with starts and steps from PET-MAD (93 atoms): 902 s on 8 vCPUs (AMD EPYC 9755).", "a search for paths with PET-MAD, and its r²SCAN+rVV10 saddles in our DFT code, 2 runs (93 atoms): 2,732 to 6,132 s each on 16 vCPUs (AMD EPYC 9755).", "r²SCAN+rVV10 single points in our DFT code, with a search for lower electronic states and Bader charges (93 atoms): 827 s on 8 vCPUs (AMD EPYC 9755).", "the phases, bands and saddle relaxed again in r²SCAN, in our DFT code, with steps from PET-MAD (93 atoms): 540 s on 8 vCPUs (AMD EPYC 9755).", "r²SCAN single points in our DFT code, with a search for lower electronic states (93 atoms): 124 s on 8 vCPUs (AMD EPYC 9755).", "the phases, bands and saddle relaxed again in PBEsol, in our DFT code, with steps from PET-MAD (93 atoms): 606 s on 8 vCPUs (AMD EPYC 9755).", "PBEsol single points in our DFT code, with a search for lower electronic states (93 atoms): 363 s on 8 vCPUs (AMD EPYC 9755).", "the phases, bands and saddle relaxed again in LDA, in our DFT code, with steps from PET-MAD (93 atoms): 988 s on 8 vCPUs (AMD EPYC 9755).", "LDA single points in our DFT code, with a search for lower electronic states (93 atoms): 230 s on 8 vCPUs (AMD EPYC 9755).", "HSE06 single points in our DFT code, with a search for lower electronic states (93 atoms): 55 s on one H100.", "r²SCAN+rVV10 single points in our DFT code, with a search for lower electronic states and Berry phases (93 atoms): 233 s on 8 vCPUs (Intel Xeon 6975P-C).", "r²SCAN single points in our DFT code, with a search for lower electronic states and Berry phases (93 atoms): 171 s on 8 vCPUs (AMD EPYC 9755).", "PBEsol single points in our DFT code, with a search for lower electronic states and Berry phases (93 atoms): 147 s on 8 vCPUs (AMD EPYC 9755).", "LDA single points in our DFT code, with a search for lower electronic states and Berry phases (93 atoms): 140 s on 8 vCPUs (AMD EPYC 9755)."]}